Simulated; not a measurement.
{"formula": "Cu5SiSb", "space_group": "P4/mmm", "property": "Bader charges", "method": {"name": "r²SCAN, with Bader's analysis of the density", "program": "our DFT code", "known_error": "In our tests on over 100 crystals, our DFT code's and VASP's mean charges of an element differed by 0.01 e in the median, and by about 0.3 e at most, in perchlorates, where our DFT code's match a calculation with all the electrons."}, "notes": ["Sites are numbered by element in the order of the structure's list, and are given only where an element's atoms differ by 0.05 e or more.", "A Bader charge is not an oxidation state: in a salt it's usually smaller, and in an alloy it also counts how the atoms share the space.", "Our own script averages the atoms' charges, and gives any maximum of the density on a bond between two like atoms of a non-metal or metalloid to those atoms.", "Electrons between the atoms, as in an electride, count as an atom's unless the density has a maximum there.", "The values leave out spin–orbit coupling."], "values": {"mean_charges_e": {"Cu": 0.02, "Si": 0.08, "Sb": -0.16}, "charges_of_unlike_sites_e": {"Cu1": 0.11, "Cu2": -0.01}, "mean_basin_volumes_Å3": {"Cu": 12.8, "Si": 13.7, "Sb": 20.7}}, "structure": {"cell": {"a": 4.028, "c": 6.073}, "sites": [["Cu", "1a", 0, 0, 0], ["Cu", "4i", 0, 0.5, 0.2928], ["Si", "1b", 0, 0, 0.5], ["Sb", "1c", 0.5, 0.5, 0]], "relaxed_in": "r²SCAN", "starting_structure": "a calculated one from the Alexandria database"}, "ground_state": {"method": "r²SCAN", "program": "our DFT code", "energy_above_hull_meV_per_atom": 101, "magnetic_order": "none"}, "run_times": {"this_property": ["Our DFT code, r²SCAN single point with Bader charges (7 atoms, 864 k-points): 36 s on 4 vCPUs (Intel Xeon)."]}}